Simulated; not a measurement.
{"formula": "Ti6Fe5", "space_group": "Immm", "property": "optical response and colour of a metal", "method": {"name": "r²SCAN", "program": "dft", "known_error": "In our tests on 21 metals, its reflectance near 633 nm missed the measured one by 4 percentage points in the median, but by 19 to 28 in copper, TiN and AuAl₂, and in an earlier test by 38 in VN."}, "notes": ["The spectrum is that of independent particles, without local fields or spin–orbit coupling. The free electrons' damping isn't calculated, but taken as 0.1 eV. The transitions between bands are smeared by 0.1 eV, and their lifetimes, which would smooth peaks and dips, are left out.", "A reflectance is a flat surface's at normal incidence, and the colour is that of its mirror reflection in daylight. They and ε are means over polarisations. The film is free-standing and has that mean ε, and the sunlight is AM1.5G. The sphere is far smaller than the wavelength, and a value for a range is a mean over photon energy.", "The lowest plasmon is taken as the first energy at which ε₁ rises through zero with an ε₂ under 2, or under 5 if that zero is sharp. The strongest peak of energy loss can lie far higher. Over 8 eV ε₁ often grazes zero, so the plasmon can be many eV wide, and another zero could have counted. Its energy hasn't been tested against measurement.", "The remaining notes are on the crystal's structure and ground state.", "r²SCAN puts the magnetic metals Cr, Fe and Co too low in energy beside many of their compounds, so one that has been made can seem unstable, most of all where that element is among its competing phases."], "values": {"unscreened_plasma_energy_of_free_electrons_eV": 4.23, "least_unscreened_plasma_energy_over_polarisations_eV": 3.92, "polarisation_of_plasmon_and_onset": "along a", "lowest_plasmon_eV": 10.28, "interband_onset_eV": null, "reflectance_percent": {"450 nm": 59, "550 nm": 57, "633 nm": 57, "650 nm": 57}, "permittivity_at_633_nm": {"ε1": 15, "ε2": 33}, "interband_ε2": {"0.5 eV": 15, "0.75 eV": 12, "1 eV": 15, "1.25 eV": 21, "1.5 eV": 27, "2 eV": 33, "3 eV": 28, "5 eV": 9.7}, "colour_CIELAB": {"L*": 80, "a*": 1, "b*": -1, "C*": 1}, "sunlight_absorbed_by_an_opaque_piece_percent": 44, "daylight_through_a_10_nm_film_percent": 13, "width_of_hyperbolic_range_eV": 0.0, "absorption_of_a_small_sphere_in_water_um2_per_um3": {"400 to 700 nm": 7.6, "700 to 1350 nm": 3.0}, "mean_interband_ε2_from_800_to_2500_nm": 18}, "structure": {"cell": {"a": 4.135, "b": 5.801, "c": 12.41}, "sites": [["Ti", "4g", 0, 0.2574, 0], ["Ti", "8l", 0, 0.2446, 0.3364], ["Fe", "2b", 0, 0.5, 0.5], ["Fe", "4i", 0, 0, 0.1648], ["Fe", "4j", 0.5, 0, 0.3275]], "relaxed_in": "r²SCAN", "starting_structure": "a calculated one from the Alexandria database"}, "ground_state": {"method": "r²SCAN", "program": "dft", "energy_above_hull_meV_per_atom": 109, "magnetic_order": "none"}, "notes_on_the_results": {"notes": ["The free electrons' plasma energy is 4.23 eV (4.7 along a, 4.1 along b and 3.9 along c). The plasmon is given for light polarised along a, where the crystal conducts best. That polarisation's ε₁ first rises through zero at 0.86 eV, but with an ε₂ of 11 that is too damped to count as a plasmon. The lowest zero that is sharp, or has little loss, is the plasmon at 10.28 eV.", "Up to 8 eV, the mean ε₂ of the transitions between bands has a local peak of 33 at 2.0 eV. For light polarised along a, the ε₂ of the transitions between bands is already over 1 at 0.3 eV, the lowest energy that is looked at, so no onset is given. A clear window, in which it stays under 1 just above the plasmon, is looked for only where the plasmon lies under 5 eV.", "At 633 nm, depending on the polarisation, it reflects 56% along a, 58% along b and 58% along c, a contrast of 2 points.", "Between 0.5 and 5 eV, a small sphere of it in water absorbs with its most prominent peak at 0.84 eV, where its cross-section for each volume is 4.7 μm² per μm³ and ε is −2.6 + 11i for the polarisation that absorbs most. By 5 eV that cross-section has risen further, to 35. The sphere's plasmon needs ε₁ near −3.5 and a small ε₂.", "From 2.89 eV to 3.17 eV, ε₁ is negative for one polarisation and positive for another, and that is the widest of several such stretches. But to count as hyperbolic it has to be larger in size than ε₂ in both, and no such range is 0.05 eV wide. Within that stretch it comes nearest at 3.09 eV, where ε is −1.5 + 26i along a, 1.6 + 28i along b and −1.2 + 28i along c."]}, "run_times": {"this_property": ["r²SCAN single point with independent-particle optics (11 atoms, 432 k-points, 179 bands, k·p interpolation between the k-points): 5.5 min on 4 vCPUs (Intel Xeon)."]}}